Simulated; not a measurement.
{"formula": "Rb2(OH)I", "space_group": "P2_1/m", "property": "band gap", "method": {"name": "HSE06, without phonons or spin–orbit coupling, but for the values that name the coupling", "program": "dft", "known_error": "In our tests on crystals other than halides to which it gave 4 to 6 eV, HSE06 missed 14 measured band gaps by 0.4 eV on average, nearly always too narrow, and 28 edges of absorption by as much, either way."}, "notes": ["The change that spin–orbit coupling makes to the gap is from HSE06 made self-consistent with it."], "values": {"band_gap_eV": 4.58, "gap_type": "direct", "valence_top_at": "Γ", "conduction_bottom_at": "Γ", "least_direct_gap_eV": 4.58, "band_gap_with_spin_orbit_eV": 4.44, "least_direct_gap_with_spin_orbit_eV": 4.44}, "structure": {"cell": {"a": 7.313, "b": 4.483, "c": 9.294, "beta": 108.93}, "sites": [["Rb", "2e", 0.1975, 0.25, 0.369], ["Rb", "2e", 0.2048, 0.25, 0.9702], ["O", "2e", 0.8209, 0.25, 0.8337], ["H", "2e", 0.6813, 0.25, 0.7957], ["I", "2e", 0.6703, 0.25, 0.2998]], "relaxed_in": "r²SCAN+rVV10", "starting_structure": "a calculated one, made by putting other elements into a structure from the Materials Project or the Crystallography Open Database and relaxing it with the learned potential PET-OMat"}, "ground_state": {"method": "r²SCAN+rVV10", "program": "dft", "energy_above_hull_meV_per_atom": 6, "band_gap_eV": 3.91, "band_gap_with_spin_orbit_eV": 3.81, "magnetic_order": "none"}, "run_times": {"this_property": ["HSE06 single point with band energies (10 atoms, 30 k-points, bands at 6 k-points): 23 s on 16 vCPUs (AMD EPYC).", "HSE06 single point (10 atoms, 12 k-points): 9 s on 16 vCPUs (AMD EPYC).", "HSE06+SOC single point (10 atoms, 12 k-points): 25 s on 16 vCPUs (AMD EPYC).", "Together these used 15 vCPU-minutes."]}}